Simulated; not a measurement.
{"material": "amorphous SiO₂/largely crystalline HfO₂ with an oxide layer of 75% Sc and 25% Be", "family": "dipole layers between amorphous silica and largely crystalline hafnia", "design": {"dopant": "Be", "codopant": "Sc", "share": 75}, "added_cations_1e14_per_cm2": {"Be": 1.81, "Sc": 5.44}, "method": "Learned potentials made this structure. NEP89 quenched the two films, and PET-MAD relaxed them, and then, with every mass set to 25 u, melted the middle of the stack at 5000 K, held it at 3200 K for 4.5 ps, cooled it to 1400 K in 9 ps and then to 100 K, and relaxed it. r²SCAN at 500 eV (PAW, Γ point, dipole correction) then relaxed it for up to 12 steps, towards 0.12 eV/Å. Atoms tagged 0 stayed where the potentials put them, and those tagged 2 moved as one body. The undoped stacks' and crystalline oxides' values were calculated beforehand in the DFT code, with the same PAW files. A threshold shift is the vacuum step of a blank, which is the same stack with a layer of HfO₂, less this stack's.", "check_against_measurements": "This method missed its check: for six elements, differences between mean shifts were 0.32 V off, where 0.25 was allowed and predicting no change gives 0.44. That supports a large change's direction, and not its size. The other quantities are unchecked. No measured shift was compared for Be. Measured with Sc alone, in other stacks: −0.05 V for a whole film of its oxide, with fixed charge taken out (Adachi et al., ECS Transactions 11(4), 157, 2007).", "limits": "There is no silicon channel, gate metal or fixed charge, and the layer was put at the interface by hand. The potentials have no explicit long-range electrostatics. PET-MAD's energies favour large dipoles more than r²SCAN's do, so it probably exaggerates differences between layers. The slab's free faces can set its gap. The melt's height is fixed by an assumed volume for each oxide, which the added thickness mostly repeats.", "note": "This is one small glass. Its step scatters from glass to glass by 0.6 to 1.2 V, depending on the layer, so only the mean of many is a prediction. A state's shares are as the DFT code divides it among the atoms, and another division would give other shares.", "zero_of_the_shifts": "The blank only adds HfO₂ to HfO₂, which should shift nothing, yet its vacuum step lies 0.26 ± 0.05 V from that of the stack with no layer, for an unknown cause. So the zero of these shifts is unsure by about that much, and those from the blank were mostly more negative than the measured ones. This layer's mean shift is negative from the blank and positive from the stack with no layer, so the calculation doesn't show which way it moves a threshold.", "threshold_shift_of_all_cells_V": {"mean": -0.103, "standard_error": 0.061, "cells": 128, "mean_from_the_stack_with_no_layer": 0.162}, "r2SCAN": {"vacuum_step_hafnia_less_silica_eV": -1.633, "slab_gap_eV": 3.978, "highest_filled_state_shares": {"O": 0.93, "Si": 0.0, "Hf": 0.03, "Sc": 0.02, "Be": 0.01}, "lowest_empty_state_shares": {"O": 0.39, "Si": 0.0, "Hf": 0.46, "Sc": 0.14, "Be": 0.0}, "threshold_shift_V": 0.251, "largest_force_left_eV_per_angstrom": 0.108, "dopants": {"Be": {"effective_coordination_number": 3.48, "oxygen_bond_angstrom": 1.607, "share_of_its_oxygens_on_Si": 0.29, "share_of_its_oxygens_on_Hf": 0.57}, "Sc": {"effective_coordination_number": 4.53, "oxygen_bond_angstrom": 2.054, "share_of_its_oxygens_on_Si": 0.4, "share_of_its_oxygens_on_Hf": 0.55}}, "Si_O_Si_bridges": 42, "oxygens_on_one_Si": 12, "O_O_bonds": 0}, "structure_from_the_learned_potentials": {"cell_angstrom": [10.5, 10.5, 29.0], "elements": "O O O O O O O O Si O Si O O O Si O Si O O Si O Si O O Si Si Si O O O Si O O O Si O Si O O O Si O O O O O O O O Si Si Si Si O Si O O O O Si O O Si O Si O Si O O O Si Si Hf O O Hf Hf O O O O Hf O O O O O Hf O Hf O O O O Hf O O Hf O Hf O Hf O O O O O O Hf O O O O Hf Hf Hf O Hf O O Hf O O O Hf O Hf O O O Hf Hf O O Hf O Hf O O O Hf O Hf O O O O O O O O O Sc Sc Sc Be Sc Sc O Sc Be O O", "tags": "0010101011011011001010000001111001010101011010001010001011110011101010112121222212122121111211212112121222112222121121221121221221221121111212111111111111111111111", "positions_angstrom": [[5.346, 7.885, 5.79], [6.791, 5.822, 6.191], [5.375, 9.806, 14.591], [0.037, 2.566, 7.006], [5.847, 2.976, 11.643], [3.437, 4.273, 8.425], [8.128, 4.218, 12.374], [1.665, 0.792, 6.038], [2.913, 8.625, 15.925], [6.784, 9.448, 12.558], [1.586, 2.216, 6.8], [7.12, 4.691, 10.034], [9.956, 9.776, 12.795], [2.336, 8.826, 7.536], [7.868, 0.85, 9.829], [1.914, 3.31, 10.45], [7.77, 0.373, 6.639], [4.191, 5.452, 6.166], [8.157, 2.306, 10.539], [1.474, 7.513, 8.013], [6.346, 0.621, 10.404], [8.383, 5.905, 6.46], [7.542, 0.557, 8.234], [5.347, 9.317, 7.986], [9.937, 8.491, 6.25], [5.214, 8.133, 9.101], [2.143, 9.734, 6.175], [10.128, 5.93, 12.86], [3.513, 7.81, 14.539], [3.86, 8.471, 9.995], [0.004, 10.301, 11.35], [5.153, 6.782, 8.186], [8.458, 3.424, 8.325], [2.442, 2.852, 13.096], [2.932, 2.97, 9.24], [4.762, 0.738, 12.372], [5.375, 6.476, 6.589], [8.339, 7.547, 11.727], [8.534, 5.994, 8.085], [1.223, 9.33, 10.788], [9.028, 3.075, 6.827], [6.877, 1.339, 13.938], [9.682, 4.951, 10.315], [8.937, 9.77, 6.34], [2.65, 7.435, 12.019], [9.098, 7.178, 5.713], [3.725, 9.862, 5.734], [1.899, 6.135, 7.233], [9.21, 10.499, 10.32], [8.52, 4.809, 9.196], [2.25, 7.208, 13.548], [2.922, 4.879, 6.994], [5.168, 9.394, 6.358], [10.449, 7.977, 7.704], [6.837, 8.031, 11.65], [0.84, 8.941, 5.471], [6.46, 8.179, 10.09], [0.866, 1.156, 11.643], [5.721, 7.162, 12.477], [1.386, 2.673, 11.865], [6.382, 10.398, 5.925], [2.355, 1.893, 8.186], [2.373, 8.175, 10.609], [4.108, 2.074, 9.977], [5.966, 0.152, 13.338], [8.192, 1.866, 6.131], [5.206, 1.594, 11.049], [2.261, 3.598, 6.202], [1.698, 7.152, 9.556], [8.988, 4.465, 5.976], [9.64, 4.731, 11.953], [7.271, 3.537, 11.178], [3.904, 2.359, 23.104], [6.412, 9.44, 17.974], [2.616, 4.112, 23.474], [5.741, 7.893, 14.325], [1.239, 4.111, 22.004], [0.117, 9.361, 21.707], [7.897, 5.854, 21.513], [7.891, 9.356, 21.513], [1.173, 9.52, 17.99], [3.901, 9.359, 23.105], [6.565, 4.303, 16.005], [5.37, 5.86, 21.706], [5.055, 7.609, 23.525], [3.921, 0.311, 19.295], [2.643, 9.359, 21.521], [5.721, 4.183, 18.018], [0.522, 1.343, 15.523], [7.738, 6.003, 16.158], [9.127, 0.404, 18.891], [7.861, 7.608, 23.465], [6.754, 0.718, 19.852], [1.889, 7.437, 16.484], [1.238, 7.612, 22.006], [9.866, 9.596, 16.242], [2.61, 0.609, 23.476], [2.534, 9.296, 19.408], [3.804, 7.67, 19.434], [3.907, 5.859, 23.102], [6.825, 4.109, 19.732], [6.49, 4.11, 21.999], [3.951, 8.896, 17.128], [10.302, 7.612, 23.529], [5.057, 4.11, 23.526], [2.613, 7.612, 23.477], [9.031, 7.74, 18.77], [2.121, 3.772, 15.524], [9.15, 9.359, 23.097], [2.647, 5.863, 21.52], [0.119, 2.361, 21.708], [5.366, 9.361, 21.709], [4.193, 5.487, 18.205], [9.152, 2.36, 23.097], [5.443, 0.812, 18.142], [0.195, 0.773, 17.483], [5.053, 0.61, 23.528], [2.715, 2.183, 19.427], [7.86, 0.612, 23.462], [10.3, 0.61, 23.526], [2.449, 5.91, 19.303], [4.568, 2.719, 18.778], [7.863, 4.112, 23.475], [8.842, 4.986, 17.612], [6.483, 0.611, 21.996], [7.893, 2.368, 21.514], [7.868, 9.373, 19.4], [0.122, 5.862, 21.713], [10.304, 4.108, 23.528], [1.432, 0.65, 19.936], [1.236, 0.611, 22.004], [9.151, 5.858, 23.1], [9.974, 2.634, 18.053], [9.427, 4.22, 19.824], [6.486, 7.611, 21.996], [6.663, 7.656, 19.892], [5.319, 7.598, 18.131], [5.787, 7.056, 16.142], [1.34, 7.555, 19.87], [2.645, 2.357, 21.522], [8.254, 5.849, 19.421], [5.367, 2.361, 21.708], [8.369, 2.397, 19.337], [1.955, 4.022, 19.883], [0.936, 5.364, 17.961], [7.688, 7.275, 14.519], [6.758, 6.059, 18.029], [0.956, 8.065, 13.979], [7.024, 2.25, 17.702], [2.35, 10.037, 15.355], [0.1, 3.502, 12.324], [2.163, 5.658, 13.975], [6.55, 2.314, 15.584], [9.383, 7.622, 13.368], [1.124, 5.563, 15.953], [2.296, 4.096, 14.019], [0.406, 10.057, 14.6], [2.513, 1.817, 15.654], [4.856, 1.615, 16.292], [10.478, 7.99, 17.301], [10.139, 4.255, 18.308], [2.061, 1.718, 17.574], [9.796, 6.557, 15.882]]}, "structure_after_r2SCAN": {"cell_angstrom": [10.5, 10.5, 29.0], "elements": "O O O O O O O O Si O Si O O O Si O Si O O Si O Si O O Si Si Si O O O Si O O O Si O Si O O O Si O O O O O O O O Si Si Si Si O Si O O O O Si O O Si O Si O Si O O O Si Si Hf O O Hf Hf O O O O Hf O O O O O Hf O Hf O O O O Hf O O Hf O Hf O Hf O O O O O O Hf O O O O Hf Hf Hf O Hf O O Hf O O O Hf O Hf O O O Hf Hf O O Hf O Hf O O O Hf O Hf O O O O O O O O O Sc Sc Sc Be Sc Sc O Sc Be O O", "tags": "0010101011011011001010000001111001010101011010001010001011110011101010112121222212122121111211212112121222112222121121221121221221221121111212111111111111111111111", "positions_angstrom": [[5.346, 7.885, 5.79], [6.791, 5.822, 6.191], [5.383, 9.801, 14.559], [0.037, 2.566, 7.006], [5.844, 2.972, 11.65], [3.437, 4.273, 8.425], [8.13, 4.204, 12.38], [1.665, 0.792, 6.038], [2.876, 8.629, 15.822], [6.707, 9.316, 12.528], [1.586, 2.216, 6.8], [7.123, 4.694, 10.038], [9.92, 9.674, 12.661], [2.336, 8.826, 7.536], [7.874, 0.866, 9.814], [1.895, 3.262, 10.445], [7.77, 0.373, 6.639], [4.191, 5.452, 6.166], [8.153, 2.312, 10.54], [1.474, 7.513, 8.013], [6.363, 0.617, 10.41], [8.383, 5.905, 6.46], [7.542, 0.557, 8.234], [5.347, 9.317, 7.986], [9.937, 8.491, 6.25], [5.214, 8.133, 9.101], [2.143, 9.734, 6.175], [10.164, 5.861, 12.881], [3.516, 7.828, 14.454], [3.875, 8.512, 9.971], [0.011, 10.281, 11.276], [5.153, 6.782, 8.186], [8.458, 3.424, 8.325], [2.467, 2.827, 13.073], [2.932, 2.97, 9.24], [4.754, 0.706, 12.339], [5.375, 6.476, 6.589], [8.353, 7.445, 11.684], [8.534, 5.994, 8.085], [1.243, 9.368, 10.671], [9.028, 3.075, 6.827], [6.947, 1.26, 13.79], [9.685, 4.932, 10.316], [8.937, 9.77, 6.34], [2.671, 7.502, 11.963], [9.098, 7.178, 5.713], [3.725, 9.862, 5.734], [1.899, 6.135, 7.233], [9.246, 10.541, 10.248], [8.52, 4.809, 9.196], [2.271, 7.218, 13.472], [2.922, 4.879, 6.994], [5.168, 9.394, 6.358], [10.449, 7.977, 7.704], [6.848, 7.908, 11.596], [0.84, 8.941, 5.471], [6.486, 8.15, 10.05], [0.89, 1.093, 11.729], [5.725, 7.028, 12.389], [1.386, 2.632, 11.865], [6.382, 10.398, 5.925], [2.355, 1.893, 8.186], [2.388, 8.211, 10.552], [4.124, 2.088, 9.966], [5.97, 0.094, 13.275], [8.192, 1.866, 6.131], [5.211, 1.591, 11.038], [2.261, 3.598, 6.202], [1.712, 7.144, 9.549], [8.988, 4.465, 5.976], [9.649, 4.693, 11.949], [7.266, 3.536, 11.181], [3.906, 2.299, 22.869], [6.397, 9.388, 17.755], [2.617, 4.052, 23.239], [5.712, 7.884, 14.188], [1.24, 4.051, 21.769], [0.118, 9.302, 21.472], [7.898, 5.794, 21.278], [7.892, 9.296, 21.278], [1.157, 9.494, 17.772], [3.903, 9.299, 22.869], [6.51, 4.284, 15.793], [5.371, 5.8, 21.471], [5.057, 7.549, 23.29], [3.925, 0.274, 19.114], [2.644, 9.3, 21.286], [5.678, 4.126, 17.801], [0.544, 1.367, 15.306], [7.684, 5.965, 15.98], [9.108, 0.359, 18.657], [7.862, 7.548, 23.23], [6.735, 0.67, 19.612], [1.891, 7.4, 16.371], [1.24, 7.552, 21.77], [9.866, 9.619, 16.02], [2.612, 0.55, 23.24], [2.546, 9.244, 19.159], [3.794, 7.592, 19.268], [3.908, 5.799, 22.867], [6.819, 4.042, 19.498], [6.492, 4.051, 21.764], [3.883, 8.919, 17.06], [10.303, 7.552, 23.294], [5.059, 4.05, 23.291], [2.614, 7.552, 23.242], [8.994, 7.698, 18.525], [2.151, 3.802, 15.429], [9.151, 9.299, 22.861], [2.648, 5.803, 21.285], [0.121, 2.302, 21.473], [5.367, 9.302, 21.474], [4.165, 5.429, 18.004], [9.153, 2.3, 22.862], [5.412, 0.75, 17.918], [0.199, 0.756, 17.261], [5.054, 0.551, 23.293], [2.716, 2.133, 19.208], [7.861, 0.552, 23.226], [10.301, 0.55, 23.29], [2.421, 5.855, 19.073], [4.57, 2.656, 18.59], [7.864, 4.053, 23.239], [8.812, 4.918, 17.38], [6.484, 0.551, 21.761], [7.895, 2.308, 21.278], [7.856, 9.339, 19.165], [0.124, 5.802, 21.478], [10.306, 4.049, 23.292], [1.431, 0.595, 19.702], [1.238, 0.551, 21.768], [9.153, 5.798, 22.864], [9.955, 2.594, 17.821], [9.419, 4.163, 19.601], [6.487, 7.551, 21.76], [6.653, 7.612, 19.668], [5.305, 7.544, 17.974], [5.733, 7.031, 15.99], [1.323, 7.512, 19.628], [2.646, 2.297, 21.287], [8.253, 5.785, 19.194], [5.368, 2.302, 21.473], [8.348, 2.35, 19.096], [1.934, 3.969, 19.657], [0.887, 5.306, 17.753], [7.658, 7.281, 14.412], [6.725, 5.994, 17.843], [0.967, 8.044, 13.917], [7.002, 2.192, 17.457], [2.342, 10.034, 15.219], [0.079, 3.434, 12.307], [2.223, 5.657, 13.842], [6.53, 2.309, 15.382], [9.4, 7.574, 13.338], [1.081, 5.553, 15.766], [2.364, 4.117, 13.94], [0.428, 10.098, 14.397], [2.539, 1.836, 15.444], [4.808, 1.667, 16.079], [10.447, 7.993, 17.092], [10.122, 4.202, 18.087], [2.069, 1.679, 17.362], [9.766, 6.571, 15.69]]}, "run_times": ["melt and quench of 2 cells with the learned potential PET-MAD, 64 runs (163 atoms): 2,626 to 5,977 s each on 4 vCPUs (AMD EPYC, Intel Xeon).", "r²SCAN relaxation, 128 runs (163 atoms): 97 to 1,027 s each on 16 vCPUs (AMD EPYC, Intel Xeon).", "HSE06 single point, 4 runs (163 atoms): 608 to 987 s each on 16 vCPUs (AMD EPYC, Intel Xeon)."]}